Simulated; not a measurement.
{"formula": "Y2Zr4Ga3N3", "space_group": "C2/c", "property": "Bader charges", "method": {"name": "r²SCAN, with Bader's analysis of the density", "program": "our DFT code", "known_error": "In our tests on over 100 crystals, our DFT code's and VASP's mean charges of an element differed by 0.01 e in the median, and by about 0.3 e at most, in perchlorates, where our DFT code's match a calculation with all the electrons."}, "notes": ["A Bader charge is not an oxidation state: in a salt it's usually smaller, and in an alloy it also counts how the atoms share the space.", "Our own script averages the atoms' charges, and gives any maximum of the density on a bond between two like atoms of a non-metal or metalloid to those atoms.", "Electrons between the atoms, as in an electride, count as an atom's unless the density has a maximum there."], "structure": {"cell": {"a": 9.999, "b": 5.768, "c": 14.533, "beta": 103.4}, "sites": [["Y", "8f", 0.045, 0.0814, 0.8931], ["Zr", "8f", 0.1107, 0.4104, 0.0832], ["Zr", "8f", 0.2253, 0.4192, 0.4168], ["Ga", "4e", 0, 0.4542, 0.25], ["Ga", "8f", 0.2315, 0.147, 0.2508], ["N", "4c", 0.25, 0.25, 0], ["N", "8f", 0.0838, 0.2509, 0.4999]], "relaxed_in": "r²SCAN", "starting_structure": "a calculated one from the Open Quantum Materials Database"}, "values": {"mean_charges_e": {"Y": 1.66, "Zr": 1.55, "Ga": -1.2, "N": -1.96}, "mean_basin_volumes_Å3": {"Y": 15.8, "Zr": 14.3, "Ga": 25.1, "N": 13.3}}, "ground_state": {"method": "r²SCAN", "program": "our DFT code", "energy_above_hull_meV_per_atom": 54, "magnetic_order": "none"}, "run_times": {"this_property": ["Our DFT code, r²SCAN single point with Bader charges (24 atoms, 243 k-points): 55 s on 16 vCPUs (Intel Xeon)."]}}